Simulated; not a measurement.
{"formula": "K2S", "space_group": "P6_3/mmc", "property": "refractive index and optical absorption", "method": {"name": "r²SCAN+rVV10 by independent particles, moved to HSE06's gap, without excitons, local fields, phonons or spin–orbit coupling", "program": "dft", "known_error": "In our tests on 54 crystals with direct gaps over 1.2 eV, it missed the refractive index measured below the gap by 3% on average, while Abbe numbers were about a quarter too high, and absorption near the edge was often only half the measured."}, "notes": ["The onsets share the error of HSE06's gap. In our tests on 150 semiconductors to which it gave 1 to 4 eV, HSE06 missed the measured gap by 0.3 eV on average, and was up to about 1 eV too narrow in ionic ones.", "The remaining notes are on the crystal's structure and ground state.", "A real form can lie above another if it is made at high pressure or temperature. DFT can also misrank two forms, as r²SCAN puts rutile above anatase, and hcp Co above bcc.", "The gap in r²SCAN+rVV10 is typically 20 to 30% too narrow, by our tests."], "structure": {"cell": {"a": 5.24, "c": 6.962}, "sites": [["K", "2a", 0, 0, 0], ["K", "2c", "1/3", "2/3", 0.25], ["S", "2d", "1/3", "2/3", 0.75]], "relaxed_in": "r²SCAN+rVV10", "starting_structure": "a calculated one from the Materials Project"}, "values": {"refractive_index_at_long_wavelengths": 1.88, "electronic_permittivity": 3.53, "refractive_index_at_589_nm": 1.95, "refractive_index_at_589_nm_by_polarisation": {"across c": 1.96, "along c": 1.93}, "birefringence_at_long_wavelengths": 0.03, "birefringence_at_589_nm": 0.032, "abbe_number": 17, "onset_of_direct_absorption_at_1_per_μm_eV": 3.5, "onset_above_band_gap_eV": 0.26, "onset_of_direct_absorption_at_10_per_μm_eV": 4.66, "direct_absorption_at_589_nm_per_μm": 0, "efficiency_of_an_ideal_solar_cell_0.5_μm_thick_by_direct_absorption_percent": 1.5}, "ground_state": {"method": "r²SCAN+rVV10", "program": "dft", "energy_above_hull_meV_per_atom": 41, "magnetic_order": "none"}, "notes_on_the_results": {"notes": ["Every transition is moved up by 0.40 eV, which makes the least direct gap 3.24 eV, as in HSE06. That is also its band gap.", "The transition across r²SCAN+rVV10's least direct gap, at Γ, is allowed: its Kane energy 2|p|²/m is 1.36 eV, as a mean over polarisations (0.00 across c and 4.1 along c).", "Some polarisation reaches 1 per μm at 3.27 eV, and at 3.83 eV all of them do, a spread of 0.56 eV. By axis, it is first reached at 3.83 eV across c and 3.27 eV along c.", "Up to 10 eV, the mean ε₂, smoothed by 0.1 eV, has peaks of 6.2 at 5.9 eV and 7.1 at 6.6 eV.", "The remaining notes are on the crystal's structure and ground state.", "The crystal lies 41 meV per atom above another structure of this formula, a measured one (COD 1011375) in space group Fm-3m."]}, "run_times": {"this_property": ["HSE06 single point with band energies (6 atoms, 100 k-points, bands at 2 k-points): 13 s on 16 vCPUs (AMD EPYC).", "r²SCAN+rVV10 single point with independent-particle optics, 2 runs (6 atoms, 108 k-points): 8 s (1 k-point for the optics, 14 empty bands) and 74 s (31 empty bands, k·p interpolation between the k-points) on 4 vCPUs (AMD EPYC).", "Together these used 8.9 vCPU-minutes."]}}